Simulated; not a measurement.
{"material": "amorphous SiO₂/largely crystalline HfO₂ with an oxide layer of Pm", "family": "dipole layers between amorphous silica and largely crystalline hafnia", "design": {"dopant": "Pm", "codopant": null, "share": 50}, "added_cations_1e14_per_cm2": {"Pm": 7.26}, "method": "Learned potentials made this structure. NEP89 quenched the two films, and PET-MAD relaxed them, and then, with every mass set to 25 u, melted the middle of the stack at 5000 K, held it at 3200 K for 4.5 ps, cooled it to 1400 K in 9 ps and then to 100 K, and relaxed it. r²SCAN in our DFT code at 500 eV (PAW, Γ point, dipole correction) then relaxed it for up to 12 steps, towards 0.12 eV/Å. Atoms tagged 0 stayed where the potentials put them, and those tagged 2 moved as one body. The undoped stacks' and crystalline oxides' values were calculated beforehand in our DFT code, with the same PAW files. A threshold shift is the vacuum step of a blank, which is the same stack with a layer of HfO₂, less this stack's. The learned potential is poor for open 4f shells, so it melted La in place of Pm, and only the DFT relaxation tells the two apart. There Pm is trivalent, with its 4f electrons held in the core, so their levels are left out of the gap.", "check_against_measurements": "This method missed its check: for six elements, differences between mean shifts were 0.32 V off, where 0.25 was allowed and predicting no change gives 0.44. That supports a large change's direction, and not its size. The other quantities are unchecked. No measured shift was compared for Pm.", "limits": "There is no silicon channel, gate metal or fixed charge, and the layer was put at the interface by hand. The potentials have no explicit long-range electrostatics. PET-MAD's energies favour large dipoles more than r²SCAN's do, so it probably exaggerates differences between layers. The slab's free faces can set its gap. The melt's height is fixed by an assumed volume for each oxide, which the added thickness mostly repeats.", "note": "This is one small glass. Its step scatters from glass to glass by 0.6 to 1.2 V, depending on the layer, so only the mean of many is a prediction. A state's shares are as our DFT code divides it among the atoms, and another division would give other shares.", "caution": "Some of these results are doubtful; see the notes after them.", "zero_of_the_shifts": "The blank only adds HfO₂ to HfO₂, which should shift nothing, yet its vacuum step lies 0.26 ± 0.05 V from that of the stack with no layer, for an unknown cause. So the zero of these shifts is unsure by about that much, and those from the blank were mostly more negative than the measured ones.", "threshold_shift_of_all_cells_V": {"mean": -0.532, "standard_error": 0.08, "cells": 127, "mean_from_the_stack_with_no_layer": -0.267}, "r2SCAN": {"vacuum_step_hafnia_less_silica_eV": -1.164, "slab_gap_eV": 3.846, "highest_filled_state_shares": {"O": 0.95, "Si": 0.01, "Hf": 0.01, "Pm": 0.02}, "lowest_empty_state_shares": {"O": 0.4, "Si": 0.0, "Hf": 0.6, "Pm": 0.0}, "threshold_shift_V": 0.166, "largest_force_left_eV_per_angstrom": 0.12, "dopants": {"Pm": {"effective_coordination_number": 5.32, "oxygen_bond_angstrom": 2.37, "share_of_its_oxygens_on_Si": 0.48, "share_of_its_oxygens_on_Hf": 0.64}}, "Si_O_Si_bridges": 42, "oxygens_on_one_Si": 12, "O_O_bonds": 0}, "structure_from_the_learned_potentials": {"cell_angstrom": [10.5, 10.5, 30.0], "elements": "O O Si Si Si Si O Si O O O Si O O O O O O O O Si Si Si Si O O O O O O O Si O O O O O O Si O Si O O O Si Si Si Si O O Si Si Si O O O Si O O O O O O Si Si Si O O O O O O Hf O O O Hf O Hf O O Hf Hf O Hf O O O O Hf O Hf Hf O O O O O O O O O O O O O O O O Hf O O Hf Hf O Hf O O O O Hf Hf Hf O Hf Hf Hf Hf O O O O O O Hf O O O O Hf Hf O O Hf Pm O Pm O Pm Pm O O O Pm O Pm Pm O O O O O O Pm", "tags": "01000011111001110101001001000010001001101101101111101111101100010011000011211122222122212221112211222121211111121222211212121221121122211211212111111111111111111111", "positions_angstrom": [[1.488, 1.186, 7.225], [3.678, 1.39, 10.274], [5.208, 3.607, 6.569], [2.001, 6.512, 8.79], [0.108, 1.765, 7.919], [2.524, 10.424, 6.999], [8.751, 2.731, 11.346], [5.7, 8.838, 11.592], [3.26, 3.097, 12.091], [6.851, 8.301, 14.978], [5.61, 1.877, 12.133], [10.142, 4.735, 8.219], [2.964, 9.984, 8.518], [9.409, 7.924, 10.417], [4.688, 9.543, 10.513], [5.371, 7.402, 12.192], [0.076, 7.246, 5.425], [8.748, 7.623, 13.069], [6.92, 10.474, 6.437], [6.034, 9.811, 12.899], [5.449, 0.636, 6.771], [6.545, 5.991, 6.71], [3.905, 4.622, 11.925], [3.738, 6.014, 6.434], [5.057, 3.62, 8.185], [6.79, 4.098, 10.28], [7.717, 6.801, 5.954], [5.443, 2.107, 6.092], [2.614, 6.814, 5.601], [1.752, 9.341, 6.067], [2.251, 7.239, 10.182], [5.653, 4.68, 9.248], [9.348, 0.839, 7.41], [1.266, 7.563, 7.794], [6.132, 0.36, 15.219], [9.539, 5.99, 7.398], [3.376, 6.123, 8.019], [2.638, 8.324, 12.521], [8.324, 4.176, 10.704], [9.103, 8.836, 6.54], [2.938, 9.565, 13.519], [0.113, 1.777, 9.531], [10.342, 3.314, 7.439], [9.024, 0.104, 10.793], [10.457, 6.265, 16.722], [9.23, 7.217, 6.354], [4.078, 1.687, 11.828], [5.817, 9.458, 14.483], [4.493, 4.926, 10.405], [9.165, 4.418, 9.406], [9.876, 1.503, 10.953], [4.172, 0.146, 9.396], [2.051, 7.024, 11.766], [3.498, 2.616, 15.101], [0.892, 7.198, 15.812], [0.488, 6.828, 12.128], [9.43, 6.99, 11.77], [7.96, 9.428, 8.634], [0.359, 1.478, 12.167], [7.119, 8.757, 10.881], [6.523, 4.466, 6.143], [3.907, 4.44, 6.006], [3.986, 0.092, 6.251], [8.432, 9.228, 10.157], [1.427, 7.761, 6.177], [8.323, 10.082, 7.208], [4.85, 4.836, 13.207], [2.651, 5.605, 12.166], [5.176, 6.732, 6.244], [1.083, 5.178, 8.83], [6.45, 5.825, 8.361], [5.37, 0.556, 8.391], [7.312, 1.451, 20.488], [3.979, 6.046, 18.636], [7.34, 4.312, 22.752], [8.802, 2.821, 20.356], [9.044, 9.578, 19.019], [9.141, 5.922, 20.771], [7.341, 8.092, 24.131], [0.346, 6.846, 22.55], [3.841, 4.317, 22.762], [5.591, 5.428, 23.036], [3.839, 8.095, 24.137], [5.085, 3.384, 17.197], [5.591, 0.184, 23.044], [0.341, 4.316, 22.762], [9.09, 1.547, 24.524], [3.48, 3.428, 19.604], [2.09, 1.551, 24.532], [3.84, 2.847, 24.155], [5.591, 1.549, 24.522], [0.464, 6.802, 20.334], [7.133, 6.754, 20.374], [0.605, 3.307, 19.214], [2.091, 9.244, 24.568], [2.09, 3.996, 24.575], [3.207, 5.201, 15.969], [9.415, 0.748, 14.764], [9.087, 3.992, 24.573], [0.343, 9.57, 22.752], [3.833, 1.598, 22.569], [9.297, 9.645, 17.017], [2.089, 6.801, 24.515], [2.158, 9.192, 17.291], [7.339, 1.594, 22.566], [0.997, 1.947, 16.331], [0.159, 8.719, 19.872], [5.571, 5.403, 20.865], [5.522, 8.661, 17.289], [5.17, 4.388, 18.914], [9.083, 0.276, 20.894], [3.829, 6.846, 22.551], [6.917, 7.291, 16.998], [0.342, 8.094, 24.136], [5.593, 9.24, 24.563], [2.091, 0.19, 23.049], [7.341, 9.566, 22.745], [7.96, 7.918, 18.909], [6.884, 5.638, 18.57], [3.839, 9.571, 22.752], [1.922, 9.885, 19.024], [0.34, 2.847, 24.156], [3.933, 1.69, 20.428], [9.092, 6.797, 24.504], [0.115, 1.851, 20.409], [9.091, 5.427, 23.036], [2.09, 5.434, 23.04], [3.923, 6.962, 20.444], [5.922, 2.622, 19.659], [5.594, 3.993, 24.574], [0.247, 6.361, 18.369], [2.023, 0.813, 20.817], [5.589, 6.8, 24.502], [0.342, 1.599, 22.569], [7.34, 2.845, 24.152], [2.101, 5.812, 20.924], [0.124, 0.614, 18.749], [9.089, 9.237, 24.562], [8.626, 5.494, 11.668], [9.748, 1.15, 16.683], [9.092, 0.184, 23.045], [5.532, 0.499, 20.996], [7.339, 6.84, 22.548], [4.78, 4.09, 15.284], [2.181, 3.614, 17.386], [5.826, 6.041, 15.899], [6.764, 6.182, 13.61], [8.889, 6.741, 16.4], [9.944, 8.803, 14.842], [7.336, 1.805, 13.624], [3.616, 0.625, 18.759], [7.414, 0.294, 18.85], [0.099, 4.663, 16.561], [5.6, 0.649, 17.463], [3.349, 0.495, 12.774], [9.025, 4.229, 18.436], [1.544, 1.884, 14.076], [6.732, 3.684, 14.528], [8.411, 2.428, 17.196], [5.631, 7.987, 20.475], [2.633, 8.341, 20.023], [4.173, 9.083, 14.546], [1.601, 9.916, 14.319], [3.397, 7.414, 16.584]]}, "structure_after_r2SCAN": {"cell_angstrom": [10.5, 10.5, 30.0], "elements": "O O Si Si Si Si O Si O O O Si O O O O O O O O Si Si Si Si O O O O O O O Si O O O O O O Si O Si O O O Si Si Si Si O O Si Si Si O O O Si O O O O O O Si Si Si O O O O O O Hf O O O Hf O Hf O O Hf Hf O Hf O O O O Hf O Hf Hf O O O O O O O O O O O O O O O O Hf O O Hf Hf O Hf O O O O Hf Hf Hf O Hf Hf Hf Hf O O O O O O Hf O O O O Hf Hf O O Hf Pm O Pm O Pm Pm O O O Pm O Pm Pm O O O O O O Pm", "tags": "01000011111001110101001001000010001001101101101111101111101100010011000011211122222122212221112211222121211111121222211212121221121122211211212111111111111111111111", "positions_angstrom": [[1.488, 1.186, 7.225], [3.668, 1.446, 10.19], [5.208, 3.607, 6.569], [2.001, 6.512, 8.79], [0.108, 1.765, 7.919], [2.524, 10.424, 6.999], [8.708, 2.747, 11.368], [5.629, 8.883, 11.567], [3.153, 3.189, 12.048], [6.666, 8.611, 14.831], [5.508, 2.049, 12.072], [10.142, 4.735, 8.219], [2.964, 9.984, 8.518], [9.319, 7.927, 10.445], [4.599, 9.519, 10.479], [5.304, 7.468, 12.202], [0.076, 7.246, 5.425], [8.629, 7.66, 13.07], [6.92, 10.474, 6.437], [5.836, 9.975, 12.774], [5.449, 0.636, 6.771], [6.545, 5.991, 6.71], [3.854, 4.713, 11.895], [3.738, 6.014, 6.434], [5.057, 3.62, 8.185], [6.78, 4.049, 10.233], [7.717, 6.801, 5.954], [5.443, 2.107, 6.092], [2.614, 6.814, 5.601], [1.752, 9.341, 6.067], [2.194, 7.27, 10.17], [5.653, 4.68, 9.248], [9.348, 0.839, 7.41], [1.266, 7.563, 7.794], [5.84, 0.651, 15.03], [9.539, 5.99, 7.398], [3.376, 6.123, 8.019], [2.372, 8.427, 12.473], [8.293, 4.19, 10.708], [9.103, 8.836, 6.54], [2.692, 9.72, 13.382], [0.069, 1.79, 9.53], [10.342, 3.314, 7.439], [9.042, 0.112, 10.825], [9.982, 6.723, 16.525], [9.23, 7.217, 6.354], [3.999, 1.796, 11.734], [5.569, 9.715, 14.348], [4.483, 4.966, 10.39], [9.191, 4.466, 9.448], [9.857, 1.54, 10.976], [4.172, 0.146, 9.396], [1.905, 7.062, 11.738], [3.623, 2.564, 15.201], [0.484, 7.656, 15.681], [0.365, 6.729, 12.081], [9.308, 6.983, 11.787], [7.96, 9.428, 8.634], [0.403, 1.607, 12.134], [7.056, 8.849, 10.877], [6.523, 4.466, 6.143], [3.907, 4.44, 6.006], [3.986, 0.092, 6.251], [8.398, 9.262, 10.173], [1.427, 7.761, 6.177], [8.323, 10.082, 7.208], [4.774, 4.915, 13.178], [2.609, 5.7, 12.162], [5.176, 6.732, 6.244], [1.083, 5.178, 8.83], [6.45, 5.825, 8.361], [5.37, 0.556, 8.391], [6.551, 2.056, 20.136], [3.4, 6.696, 18.341], [6.628, 4.935, 22.435], [8.086, 3.372, 19.89], [8.327, 10.235, 18.669], [8.45, 6.555, 20.51], [6.629, 8.716, 23.814], [-0.367, 7.469, 22.233], [3.128, 4.941, 22.445], [4.879, 6.052, 22.719], [3.126, 8.719, 23.82], [5.105, 3.776, 17.203], [4.879, 0.808, 22.727], [-0.372, 4.94, 22.445], [8.378, 2.17, 24.207], [2.817, 3.982, 19.083], [1.377, 2.175, 24.214], [3.128, 3.471, 23.838], [4.878, 2.172, 24.205], [-0.199, 7.426, 20.075], [6.472, 7.365, 20.089], [-0.041, 3.87, 18.938], [1.378, 9.867, 24.251], [1.378, 4.62, 24.258], [2.906, 5.332, 15.888], [8.976, 0.986, 14.447], [8.375, 4.615, 24.256], [-0.369, 10.194, 22.435], [3.121, 2.222, 22.252], [8.809, 10.111, 16.736], [1.377, 7.425, 24.198], [1.953, 9.472, 17.272], [6.627, 2.217, 22.249], [0.698, 2.34, 15.925], [-0.571, 9.292, 19.444], [4.858, 6.077, 20.57], [4.98, 9.079, 16.889], [4.567, 4.967, 18.705], [8.35, 0.876, 20.541], [3.116, 7.47, 22.234], [6.452, 7.753, 16.791], [-0.37, 8.717, 23.819], [4.88, 9.863, 24.246], [1.378, 0.813, 22.732], [6.628, 10.19, 22.428], [7.29, 8.55, 18.628], [6.364, 6.172, 18.354], [3.127, 10.194, 22.435], [1.292, 10.377, 18.802], [-0.372, 3.47, 23.839], [3.257, 2.315, 20.128], [8.38, 7.42, 24.186], [-0.579, 2.41, 20.079], [8.378, 6.051, 22.718], [1.378, 6.057, 22.723], [3.236, 7.619, 20.145], [5.131, 3.442, 19.921], [4.881, 4.617, 24.257], [-0.392, 6.788, 18.168], [1.32, 1.395, 20.525], [4.876, 7.423, 24.185], [-0.37, 2.222, 22.252], [6.628, 3.468, 23.835], [1.422, 6.375, 20.613], [-0.454, 1.174, 18.405], [8.377, 9.86, 24.244], [8.474, 5.512, 11.695], [9.418, 1.581, 16.308], [8.38, 0.807, 22.728], [4.807, 1.051, 20.655], [6.627, 7.464, 22.231], [4.604, 4.312, 15.316], [1.502, 4.052, 17.167], [5.397, 6.423, 15.717], [6.625, 6.337, 13.678], [8.428, 7.181, 16.155], [9.454, 9.151, 14.687], [7.057, 2.143, 13.669], [2.921, 1.231, 18.48], [6.622, 0.964, 18.435], [-0.374, 5.132, 16.307], [4.733, 0.943, 17.045], [3.223, 0.614, 12.651], [8.433, 4.722, 18.07], [1.661, 2.026, 13.931], [6.612, 4.086, 14.586], [8.195, 2.922, 16.772], [4.944, 8.611, 20.118], [1.8, 8.958, 20.079], [3.934, 9.266, 14.404], [1.389, 10.175, 14.192], [2.992, 7.708, 16.285]]}, "notes_on_the_results": {"known_limit": "Where our DFT code holds a lanthanide's 4f shell in the core, it uses pslibrary's PAW files with an added f projector. That projector was set by agreement with VASP, so a repeat in VASP isn't wholly independent. "}, "run_times": ["melt and quench of 2 cells with the learned potential PET-MAD, 64 runs (164 atoms): 2,072 to 5,028 s each on 4 vCPUs (AMD EPYC, Intel Xeon).", "r²SCAN relaxation in our DFT code, 128 runs (164 atoms): 156 to 1,005 s each on 16 vCPUs (AMD EPYC, Intel Xeon).", "HSE06 single point in our DFT code, 4 runs (164 atoms): 430 to 716 s each on 16 vCPUs (AMD EPYC, Intel Xeon)."]}